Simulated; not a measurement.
{"series": "the step X–H + H in a bond of the channel → bare X + H₂, in a cell of charge +1 (X is the site's own atom), at the dangling bonds in a stack of nitrided SiO₂ on the polar faces of 4H-SiC", "what_changes": "the site", "about": "These values are gathered from the members' own records, and the series may have further members that aren't given here. A pair of members is compared in the methods that have both. The methods disagree on it if two put it in opposite orders, each by more than any stated margin, and it's otherwise too close to tell if one is within that margin. Signs are counted likewise. A percentage is null where the mean size is within the margin. Agreement between methods doesn't show that they're right.", "quantities": [{"quantity": "the barrier from the start, in eV", "methods_and_checks": ["Plane-wave PAW DFT, with waves that fade out about a cutoff of 510 eV and end at 561, the one k-point (¼, ¼, ¼) and 0.01 eV of Gaussian smearing. A learned potential proposed each route, and r²SCAN and HSE06 each relaxed its ends and its elastic band, unless a member's note says otherwise. The other hybrids are single points on HSE06's path, and the other functionals on r²SCAN's. Each member has its own lowest route, so the partner atoms can differ, as well as what the series changes. A route has a start and an end. Each is this route's own local minimum, with the reactants or the products side by side, and their lowest form can lie well under it. A site alone was relaxed once from the clean stack's structure, with no search for lower forms. Against 10 measured activation energies of H₂'s reaction with dangling bonds and of the H's loss, with zero-point terms, HSE06 was 0.35 eV off on average (16% of their size). That missed our marks, but beat predicting no change between like cases. The others' mean misses were: HISS 0.36 eV (17%), r²SCAN 0.39 eV (18%). At the Si and Ge of a channel, its barriers counted from H₂ in the gas were on average 0.33 eV too low (21%), and its energies to free an H atom 0.48 eV too high (18%). Some of the measured barriers count from H₂ dissolved in the oxide, which could move that first error by 0.1 eV (6%) either way. Those are all in Si, SiGe, SiC or SiO₂, and no other material's, passivant's or step's energy was checked."], "members": [{"member": "a dangling bond on C, backed by three Si (a C adatom over a second-layer C), at H182, 0.5 Å into the amorphous SiO₂ from interface 1, the Si face, (0001), of 4H-SiC under nitrided SiO₂", "note": "In HSE06 and r²SCAN the step between the relaxed ends differs from its name, as C152–C181 also forms. In HSE06 and r²SCAN H285 starts on C151 alone, and not midway in a bond. In HSE06 and r²SCAN the program warned that an end may lie above its minimum, which would make the barrier from it too low. In HSE06 the path from the start has to climb at least 2.01 eV out of a well past the top, which is more than its barrier. So no rate is given that way. In HSE06 the path passes a well of at least 2.01 eV, so it is more than one step, and only one of its tops was climbed. In HSE06 the path dips at least 2.01 eV under its end on that side of the top, so the barrier from that dip is higher. In r²SCAN the path from the start has to climb at least 2.18 eV out of a well past the top, which is more than its barrier. So no rate is given that way. In r²SCAN the path passes a well of at least 2.18 eV, so it is more than one step, and only one of its tops was climbed. In r²SCAN the path dips at least 2.15 eV under its end on that side of the top, so the barrier from that dip is higher.", "HSE06": 1.29, "HISS": 1.5, "r²SCAN": 1.23}, {"member": "a dangling bond on Si, backed by three C, at H183, 0.7 Å into the 4H-SiC from interface 1, the Si face, (0001), of 4H-SiC under nitrided SiO₂", "note": "In HSE06 and r²SCAN H285 starts on C161 alone, and not midway in a bond.", "HSE06": 0.64, "HISS": 0.74, "r²SCAN": 0.59}], "agreement": {"margin": 0.05, "all methods": {"on_each_member's_sign": {"agree": 2, "disagree": 0}, "on_each_pair's_order": {"agree": 1, "disagree": 0}}, "HISS against HSE06": {"on_each_member's_sign": {"agree": 2, "disagree": 0}, "on_each_pair's_order": {"agree": 1, "disagree": 0}, "mean_difference": 0.155, "mean_absolute_difference_as_percent_of_the_mean_size": 16.1, "mean_absolute_difference_in_changes_between_members_as_percent_of_their_mean_size": 16.9}, "r²SCAN against HSE06": {"on_each_member's_sign": {"agree": 2, "disagree": 0}, "on_each_pair's_order": {"agree": 1, "disagree": 0}, "mean_difference": -0.055, "mean_absolute_difference_as_percent_of_the_mean_size": 5.7, "mean_absolute_difference_in_changes_between_members_as_percent_of_their_mean_size": 1.5}}}, {"quantity": "the reverse barrier, in eV", "methods_and_checks": ["Plane-wave PAW DFT, with waves that fade out about a cutoff of 510 eV and end at 561, the one k-point (¼, ¼, ¼) and 0.01 eV of Gaussian smearing. A learned potential proposed each route, and r²SCAN and HSE06 each relaxed its ends and its elastic band, unless a member's note says otherwise. The other hybrids are single points on HSE06's path, and the other functionals on r²SCAN's. Each member has its own lowest route, so the partner atoms can differ, as well as what the series changes. A route has a start and an end. Each is this route's own local minimum, with the reactants or the products side by side, and their lowest form can lie well under it. A site alone was relaxed once from the clean stack's structure, with no search for lower forms. Against 10 measured activation energies of H₂'s reaction with dangling bonds and of the H's loss, with zero-point terms, HSE06 was 0.35 eV off on average (16% of their size). That missed our marks, but beat predicting no change between like cases. The others' mean misses were: HISS 0.36 eV (17%), r²SCAN 0.39 eV (18%). At the Si and Ge of a channel, its barriers counted from H₂ in the gas were on average 0.33 eV too low (21%), and its energies to free an H atom 0.48 eV too high (18%). Some of the measured barriers count from H₂ dissolved in the oxide, which could move that first error by 0.1 eV (6%) either way. Those are all in Si, SiGe, SiC or SiO₂, and no other material's, passivant's or step's energy was checked."], "members": [{"member": "a dangling bond on C, backed by three Si (a C adatom over a second-layer C), at H182, 0.5 Å into the amorphous SiO₂ from interface 1, the Si face, (0001), of 4H-SiC under nitrided SiO₂", "note": "In HSE06 and r²SCAN the step between the relaxed ends differs from its name, as C152–C181 also forms. In HSE06 and r²SCAN H285 starts on C151 alone, and not midway in a bond. In HSE06 and r²SCAN the program warned that an end may lie above its minimum, which would make the barrier from it too low. In HSE06 the path from the start has to climb at least 2.01 eV out of a well past the top, which is more than its barrier. So no rate is given that way. In HSE06 the path passes a well of at least 2.01 eV, so it is more than one step, and only one of its tops was climbed. In HSE06 the path dips at least 2.01 eV under its end on that side of the top, so the barrier from that dip is higher. In r²SCAN the path from the start has to climb at least 2.18 eV out of a well past the top, which is more than its barrier. So no rate is given that way. In r²SCAN the path passes a well of at least 2.18 eV, so it is more than one step, and only one of its tops was climbed. In r²SCAN the path dips at least 2.15 eV under its end on that side of the top, so the barrier from that dip is higher.", "HSE06": 1.23, "HISS": 1.46, "r²SCAN": 1.27}, {"member": "a dangling bond on Si, backed by three C, at H183, 0.7 Å into the 4H-SiC from interface 1, the Si face, (0001), of 4H-SiC under nitrided SiO₂", "note": "In HSE06 and r²SCAN H285 starts on C161 alone, and not midway in a bond.", "HSE06": 1.11, "HISS": 1.18, "r²SCAN": 1.09}], "agreement": {"margin": 0.05, "all methods": {"on_each_member's_sign": {"agree": 2, "disagree": 0}, "on_each_pair's_order": {"agree": 1, "disagree": 0}}, "HISS against HSE06": {"on_each_member's_sign": {"agree": 2, "disagree": 0}, "on_each_pair's_order": {"agree": 1, "disagree": 0}, "mean_difference": 0.15, "mean_absolute_difference_as_percent_of_the_mean_size": 12.8, "mean_absolute_difference_in_changes_between_members_as_percent_of_their_mean_size": 133.3}, "r²SCAN against HSE06": {"on_each_member's_sign": {"agree": 2, "disagree": 0}, "on_each_pair's_order": {"agree": 1, "disagree": 0}, "mean_difference": 0.01, "mean_absolute_difference_as_percent_of_the_mean_size": 2.6, "mean_absolute_difference_in_changes_between_members_as_percent_of_their_mean_size": 50.0}}}, {"quantity": "the reaction energy, in eV", "methods_and_checks": ["Plane-wave PAW DFT, with waves that fade out about a cutoff of 510 eV and end at 561, the one k-point (¼, ¼, ¼) and 0.01 eV of Gaussian smearing. A learned potential proposed each route, and r²SCAN and HSE06 each relaxed its ends and its elastic band, unless a member's note says otherwise. The other hybrids are single points on HSE06's path, and the other functionals on r²SCAN's. Each member has its own lowest route, so the partner atoms can differ, as well as what the series changes. A route has a start and an end. Each is this route's own local minimum, with the reactants or the products side by side, and their lowest form can lie well under it. A site alone was relaxed once from the clean stack's structure, with no search for lower forms. Against 10 measured activation energies of H₂'s reaction with dangling bonds and of the H's loss, with zero-point terms, HSE06 was 0.35 eV off on average (16% of their size). That missed our marks, but beat predicting no change between like cases. The others' mean misses were: HISS 0.36 eV (17%), r²SCAN 0.39 eV (18%). At the Si and Ge of a channel, its barriers counted from H₂ in the gas were on average 0.33 eV too low (21%), and its energies to free an H atom 0.48 eV too high (18%). Some of the measured barriers count from H₂ dissolved in the oxide, which could move that first error by 0.1 eV (6%) either way. Those are all in Si, SiGe, SiC or SiO₂, and no other material's, passivant's or step's energy was checked."], "members": [{"member": "a dangling bond on C, backed by three Si (a C adatom over a second-layer C), at H182, 0.5 Å into the amorphous SiO₂ from interface 1, the Si face, (0001), of 4H-SiC under nitrided SiO₂", "note": "In HSE06 and r²SCAN the step between the relaxed ends differs from its name, as C152–C181 also forms. In HSE06 and r²SCAN H285 starts on C151 alone, and not midway in a bond. In HSE06 and r²SCAN the program warned that an end may lie above its minimum, which would make the barrier from it too low. In HSE06 the path from the start has to climb at least 2.01 eV out of a well past the top, which is more than its barrier. So no rate is given that way. In HSE06 the path passes a well of at least 2.01 eV, so it is more than one step, and only one of its tops was climbed. In HSE06 the path dips at least 2.01 eV under its end on that side of the top, so the barrier from that dip is higher. In r²SCAN the path from the start has to climb at least 2.18 eV out of a well past the top, which is more than its barrier. So no rate is given that way. In r²SCAN the path passes a well of at least 2.18 eV, so it is more than one step, and only one of its tops was climbed. In r²SCAN the path dips at least 2.15 eV under its end on that side of the top, so the barrier from that dip is higher.", "HSE06": 0.06, "HISS": 0.05, "r²SCAN": -0.04}, {"member": "a dangling bond on Si, backed by three C, at H183, 0.7 Å into the 4H-SiC from interface 1, the Si face, (0001), of 4H-SiC under nitrided SiO₂", "note": "In HSE06 and r²SCAN H285 starts on C161 alone, and not midway in a bond.", "HSE06": -0.47, "HISS": -0.43, "r²SCAN": -0.5}], "agreement": {"margin": 0.05, "all methods": {"on_each_member's_sign": {"agree": 1, "disagree": 0, "too_close_to_tell": 1}, "on_each_pair's_order": {"agree": 1, "disagree": 0}}, "HISS against HSE06": {"on_each_member's_sign": {"agree": 1, "disagree": 0, "too_close_to_tell": 1}, "on_each_pair's_order": {"agree": 1, "disagree": 0}, "mean_difference": 0.015, "mean_absolute_difference_as_percent_of_the_mean_size": 9.4, "mean_absolute_difference_in_changes_between_members_as_percent_of_their_mean_size": 9.4}, "r²SCAN against HSE06": {"on_each_member's_sign": {"agree": 1, "disagree": 0, "too_close_to_tell": 1}, "on_each_pair's_order": {"agree": 1, "disagree": 0}, "mean_difference": -0.065, "mean_absolute_difference_as_percent_of_the_mean_size": 24.5, "mean_absolute_difference_in_changes_between_members_as_percent_of_their_mean_size": 13.2}}}]}